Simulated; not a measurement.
{"formula": "TiCoSi", "space_group": "P-62m", "property": "plasma frequency and Fermi velocity", "method": {"name": "r²SCAN", "program": "The DFT code and BoltzTraP2 26.3.1", "known_error": "In our tests on 28 metals, its plasma frequencies missed the measured ones by 13% in the median and were mostly too high, most of all in the magnets Fe and FeSn, at 1.7 and 2.6 times the measured."}, "notes": ["BoltzTraP2 interpolated the bands from 80 irreducible k-points. The sums over the Fermi surface are at 300 K, without spin–orbit coupling. The plasma frequency is Drude's, unscreened. All electrons are taken to have one mean free path λ, which isn't calculated. Correlations that make electrons heavier are left out.", "These are the figures of the magnetic order that is given, and can change much with that order.", "The remaining notes are on the crystal's structure and ground state.", "A real form can lie above another if it is made at high pressure or temperature. DFT can also misrank two forms, as r²SCAN puts rutile above anatase, and hcp Co above bcc.", "r²SCAN puts the magnetic metals Cr, Fe and Co too low in energy beside many of their compounds, so one that has been made can seem unstable, most of all where that element is among its competing phases.", "r²SCAN can give a metal moments that are too large, or that the real one lacks, and can choose the wrong order."], "caution": "The crystal's structure or ground state is in some doubt; see the notes after the results.", "values": {"plasma_frequency_eV": 1.86, "rms_fermi_velocity_1e5_m_per_s": 2.09, "resistivity_times_mean_free_path_1e-16_ohm_m2": 30.8, "lowest_plasma_frequency_eV": 1.68, "highest_plasma_frequency_eV": 2.18, "resistivity_times_mean_free_path_along_best_axis_1e-16_ohm_m2": 23.0, "resistivity_times_mean_free_path_along_worst_axis_1e-16_ohm_m2": 37.1}, "structure": {"cell": {"a": 6.059, "c": 3.635}, "sites": [["Ti", "3f", 0.4316, 0, 0], ["Co", "3g", 0.7545, 0, 0.5], ["Si", "1a", 0, 0, 0], ["Si", "2d", "1/3", "2/3", 0.5]], "relaxed_in": "r²SCAN", "starting_structure": "a calculated one from the Materials Project"}, "ground_state": {"method": "r²SCAN", "program": "dft", "energy_above_hull_meV_per_atom": 22, "magnetic_order": "antiferromagnetic"}, "notes_on_the_results": {"notes": ["The plasma frequency is 1.68 eV in the ab plane and 2.18 along c, with a root mean square of 1.86. On their own k-mesh, these sums have 0.39 states per eV and atom at the Fermi level.", "The resistivity times λ is 37.1 × 10⁻¹⁶ Ω m² in the ab plane and 23.0 along c, with a harmonic mean of 30.8.", "The remaining notes are on the crystal's structure and ground state.", "The crystal lies 22 meV per atom above another structure of this formula, one from the Materials Project in space group Pnma."]}, "run_times": {"this_property": ["r²SCAN single point with band energies, 3 runs (18 atoms, 448 k-points, spin-polarised): from 39 s (bands at 40 k-points) to 1.8 min (bands at 320 k-points) on 16 vCPUs (AMD EPYC), summing to 3.2 min.", "BoltzTraP2, band interpolation and Boltzmann transport, 2 runs (18 atoms, 16 bands): 4 s (40 irreducible k-points) and 4 s (80 irreducible k-points) on 4 vCPUs (AMD EPYC).", "Together these used 52 vCPU-minutes."]}}